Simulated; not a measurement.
{"material": "amorphous Y₀.₉Al₀.₁O₁.₅ on InGaAs₂", "family": "amorphous insulators on silicon, germanium and other cubic channels", "design": {"channel": "InGaAs2", "host": "Y", "guest": "Al", "share": 0.1, "nitrogen": 0}, "what": "one periodic stack of amorphous Y₀.₉Al₀.₁O₁.₅ and InGaAs₂(001), with two interfaces", "formula": "Al6Ga24In24Y50As40O96", "method": "A stack is periodic, with two abrupt interfaces on InGaAs₂(001), and has no native oxide, interlayer, hydrogen or fixed charge. Both of the channel's faces end in Ga and In. The insulator has just enough extra anions to take the electrons of the faces' cut bonds. The channel is an unstrained, ordered cell of eight atoms, and not a random alloy. The insulator was melted and quenched between the faces by the learned potential PET-MAD, with every mass set to 25 u, under restraints that keep the channel whole, its back bonds free of anions, the anions apart and the film unpolarised. Then r²SCAN relaxed it for up to about eight steps at one k-point, with the channel's inner planes held, and lined up the two sides by the potentials at their atoms. The insulator's edges are medians over 6 cells of the glass alone, which PET-MAD quenched and r²SCAN relaxed. They are from PBE0 with 1/ε∞ of exact exchange, in one snapshot of PET-MAD's zero-point and 300 K vibrations. The channel's edges are HSE06's at r²SCAN's lattice, with the valence edge raised as spin–orbit coupling raises r²SCAN's. The code is our DFT code, but for the channel's lattice and spin–orbit shift and the glass's ε∞, which are VASP's.", "check_against_measurements": {"summary": "This method failed its check, against internal photoemission from one group on 12 channels and photoemission from seven groups on silicon. Between channels, a change in the insulator's conduction edge over the channel's valence edge was 0.68 eV off (root mean square), where 0.5 was allowed and predicting no change gives 0.70. A change of insulator was 0.69 eV off for electrons, against 0.64, and 0.87 for holes, against 0.92. Without silica, both were about twice as far off as predicting no change. Against internal photoemission, the conduction edges of insulators other than silica lay 0.5 eV too low on silicon, on average, and 0.5 eV too high on germanium. Barriers for holes were 0.7 eV too high on average, and Al₂O₃'s and HfO₂'s on silicon 0.9 to 2.3 eV too high. Nine of the alloy channels weren't compared, SiGe among them. The channel's gap, which the barrier for electrons subtracts, is unchecked, as are the density, the permittivity and the bonds.", "properties": {}}, "caveats": ["The potential feels no long-range field, and it sets where the ions near the interface end up, and so the interface's dipole. Melting eight pairs again in r²SCAN moved their mean barriers by up to 0.7 eV, and the standard errors leave that out.", "A stack has a gap if r²SCAN gives it over 0.3 eV at its one k-point. The others are averaged in, and the mean is unsound if they are the majority.", "By our own rule, a cell is partly crystallised if its cations' strongest Bragg peak is over half a perfect crystal's. Glassy ones have 0.15 to 0.4 of it, and some lie between.", "The hybrid's gaps of these glasses can miss those of real films by about 2 eV either way. Silica's is 9.9 eV against a measured 8.9 (Afanas'ev and Stesmans, 2000)."], "this_stack": {"electron_barrier_ev": 2.826, "hole_barrier_ev": 2.497, "r2scan_gap_at_one_k_point_ev": 1.495}, "mean_of_all_stacks": {"electron_barrier_ev": 2.742, "hole_barrier_ev": 2.581, "percent_with_a_gap": 100.0}, "partly_crystallised": false, "strongest_bragg_peak_of_the_cations": 0.225, "mean_atom_of_the_channel_faces": {"bonds_to_insulator_anions": 2.0, "bonds_to_insulator_cations": 0.0, "bonds_along_the_face": 0.0, "share_with_under_four_bonds": 0.0}, "largest_force_left_ev_angstrom": 0.043, "quench_ps": 13.8, "structure_from_learned_potential": {"lattice_angstrom": [[11.782, 0.0, 0.0], [0.0, 11.782, 0.0], [0.0, 0.0, 33.666]], "sites_fractional": [["Ga", 0.9969, 0.006, 0.4311], ["In", 0.1941, 0.2209, 0.4454], ["Ga", 0.0011, 0.5242, 0.4329], ["In", 0.2318, 0.7255, 0.4427], ["Ga", 0.5216, 0.9977, 0.4328], ["In", 0.7332, 0.2165, 0.4453], ["Ga", 0.5265, 0.5042, 0.4428], ["In", 0.8014, 0.8061, 0.4383], ["As", 0.1073, 0.3714, 0.3951], ["As", 0.3765, 0.1274, 0.4016], ["As", 0.1204, 0.8704, 0.3961], ["As", 0.3958, 0.6284, 0.3985], ["As", 0.6226, 0.367, 0.3995], ["As", 0.8798, 0.134, 0.3918], ["As", 0.6312, 0.8726, 0.3908], ["As", 0.8866, 0.6451, 0.3908], ["Ga", 0.9996, 0.2537, 0.3489], ["In", 0.2551, 0.0028, 0.3519], ["Ga", 0.0056, 0.7543, 0.3476], ["In", 0.2536, 0.5, 0.3533], ["Ga", 0.4961, 0.25, 0.3535], ["In", 0.754, 0.0048, 0.3477], ["Ga", 0.502, 0.7485, 0.3506], ["In", 0.7511, 0.5013, 0.352], ["As", 0.1151, 0.125, 0.3062], ["As", 0.385, 0.375, 0.3062], ["As", 0.1151, 0.625, 0.3062], ["As", 0.385, 0.875, 0.3062], ["As", 0.6151, 0.125, 0.3062], ["As", 0.885, 0.375, 0.3062], ["As", 0.6151, 0.625, 0.3062], ["As", 0.885, 0.875, 0.3062], ["Ga", 0.0, 0.0, 0.2625], ["In", 0.25, 0.25, 0.2625], ["Ga", 0.0, 0.5, 0.2625], ["In", 0.25, 0.75, 0.2625], ["Ga", 0.5, 0.0, 0.2625], ["In", 0.75, 0.25, 0.2625], ["Ga", 0.5, 0.5, 0.2625], ["In", 0.75, 0.75, 0.2625], ["As", 0.1151, 0.375, 0.2187], ["As", 0.385, 0.125, 0.2187], ["As", 0.1151, 0.875, 0.2187], ["As", 0.385, 0.625, 0.2187], ["As", 0.6151, 0.375, 0.2187], ["As", 0.885, 0.125, 0.2187], ["As", 0.6151, 0.875, 0.2187], ["As", 0.885, 0.625, 0.2187], ["Ga", 0.0, 0.25, 0.175], ["In", 0.25, 0.0, 0.175], ["Ga", 0.0, 0.75, 0.175], ["In", 0.25, 0.5, 0.175], ["Ga", 0.5, 0.25, 0.175], ["In", 0.75, 0.0, 0.175], ["Ga", 0.5, 0.75, 0.175], ["In", 0.75, 0.5, 0.175], ["As", 0.1151, 0.125, 0.1312], ["As", 0.385, 0.375, 0.1312], ["As", 0.1151, 0.625, 0.1312], ["As", 0.385, 0.875, 0.1312], ["As", 0.6151, 0.125, 0.1312], ["As", 0.885, 0.375, 0.1312], ["As", 0.6151, 0.625, 0.1312], ["As", 0.885, 0.875, 0.1312], ["Ga", 0.9931, 0.9991, 0.0864], ["In", 0.2512, 0.251, 0.0874], ["Ga", 0.004, 0.5007, 0.0844], ["In", 0.2417, 0.7518, 0.0877], ["Ga", 0.4969, 0.0054, 0.0912], ["In", 0.7519, 0.2537, 0.0852], ["Ga", 0.5036, 0.4998, 0.0893], ["In", 0.7567, 0.7446, 0.0852], ["As", 0.1288, 0.3767, 0.0396], ["As", 0.3971, 0.1315, 0.0458], ["As", 0.1078, 0.8737, 0.0416], ["As", 0.3823, 0.6231, 0.0488], ["As", 0.6257, 0.3952, 0.0425], ["As", 0.8795, 0.1174, 0.0392], ["As", 0.608, 0.8831, 0.0487], ["As", 0.9002, 0.6339, 0.0361], ["Ga", 0.0376, 0.2134, 0.0043], ["In", 0.2597, 0.9988, 0.0086], ["Ga", 0.019, 0.7656, 0.9858], ["In", 0.3077, 0.4725, 0.9991], ["Ga", 0.5153, 0.2595, 0.0024], ["In", 0.7001, 0.0226, 0.9993], ["Ga", 0.4647, 0.7821, 0.0113], ["In", 0.7588, 0.5198, 0.9924], ["O", 0.1101, 0.0962, 0.8777], ["Al", 0.8643, 0.0202, 0.7729], ["O", 0.3261, 0.4236, 0.5563], ["Y", 0.6956, 0.1952, 0.9146], ["O", 0.055, 0.6578, 0.766], ["O", 0.7153, 0.3992, 0.6763], ["O", 0.4919, 0.8188, 0.8891], ["O", 0.9862, 0.283, 0.8123], ["O", 0.5797, 0.9321, 0.6133], ["Y", 0.4264, 0.2899, 0.5243], ["O", 0.9302, 0.899, 0.7486], ["Y", 0.503, 0.7265, 0.5017], ["O", 0.4989, 0.8876, 0.4713], ["O", 0.1989, 0.1436, 0.797], ["Y", 0.0995, 0.8112, 0.7293], ["Y", 0.2785, 0.0033, 0.6795], ["O", 0.6342, 0.5841, 0.7259], ["Y", 0.3608, 0.742, 0.9297], ["O", 0.6348, 0.1167, 0.8622], ["Y", 0.8714, 0.8077, 0.5449], ["Y", 0.1683, 0.2085, 0.9232], ["Y", 0.7015, 0.4846, 0.8961], ["O", 0.4879, 0.8171, 0.8081], ["O", 0.5338, 0.1405, 0.5446], ["O", 0.4196, 0.351, 0.9729], ["O", 0.5896, 0.3357, 0.8858], ["O", 0.7845, 0.7153, 0.5941], ["O", 0.4275, 0.9033, 0.55], ["O", 0.8038, 0.2413, 0.5021], ["O", 0.2731, 0.6992, 0.8744], ["O", 0.6482, 0.8018, 0.5342], ["Y", 0.0738, 0.2354, 0.7564], ["Y", 0.2826, 0.3117, 0.6726], ["O", 0.4276, 0.3932, 0.6435], ["O", 0.3029, 0.4746, 0.8595], ["O", 0.2786, 0.7977, 0.6979], ["O", 0.2069, 0.8622, 0.7813], ["O", 0.2497, 0.9443, 0.6104], ["Y", 0.3581, 0.1621, 0.7594], ["O", 0.7709, 0.3798, 0.9537], ["Al", 0.7775, 0.5769, 0.488], ["O", 0.6118, 0.1627, 0.9739], ["O", 0.2123, 0.6329, 0.6], ["O", 0.7953, 0.6451, 0.6751], ["Y", 0.7265, 0.7643, 0.7238], ["O", 0.1573, 0.1256, 0.9827], ["O", 0.8856, 0.4813, 0.4678], ["O", 0.3204, 0.2596, 0.8943], ["O", 0.101, 0.3532, 0.8837], ["O", 0.4291, 0.4655, 0.4825], ["Y", 0.4145, 0.0555, 0.5917], ["Y", 0.6353, 0.7584, 0.9223], ["O", 0.8464, 0.3074, 0.8866], ["Y", 0.9518, 0.4368, 0.8472], ["O", 0.1299, 0.5825, 0.4572], ["O", 0.3129, 0.5468, 0.943], ["O", 0.9414, 0.1338, 0.6408], ["O", 0.7614, 0.6234, 0.9384], ["Y", 0.2332, 0.3083, 0.8372], ["Al", 0.8331, 0.9277, 0.9209], ["Y", 0.9443, 0.1594, 0.8614], ["Y", 0.6913, 0.2342, 0.5638], ["O", 0.4519, 0.6736, 0.5675], ["Y", 0.5975, 0.9814, 0.5212], ["O", 0.7737, 0.7063, 0.782], ["O", 0.3992, 0.3, 0.8049], ["O", 0.5613, 0.8286, 0.7254], ["Y", 0.2448, 0.646, 0.6637], ["Y", 0.5802, 0.9578, 0.8333], ["O", 0.0707, 0.1048, 0.4655], ["O", 0.9509, 0.4969, 0.9161], ["O", 0.0732, 0.6698, 0.6832], ["Y", 0.0588, 0.9977, 0.6088], ["Y", 0.924, 0.0123, 0.6901], ["Y", 0.9604, 0.321, 0.6392], ["Y", 0.5752, 0.2571, 0.8216], ["Y", 0.8726, 0.819, 0.8171], ["O", 0.6465, 0.182, 0.7146], ["O", 0.9454, 0.0234, 0.8164], ["O", 0.8372, 0.7139, 0.4892], ["O", 0.6112, 0.5762, 0.6304], ["Al", 0.0747, 0.5817, 0.582], ["O", 0.5679, 0.3736, 0.5607], ["O", 0.6213, 0.0871, 0.4631], ["Y", 0.4402, 0.6594, 0.8406], ["Y", 0.9196, 0.382, 0.5262], ["O", 0.0407, 0.8222, 0.8428], ["O", 0.3915, 0.1415, 0.6519], ["O", 0.3259, 0.6424, 0.7827], ["Y", 0.4233, 0.4132, 0.906], ["Y", 0.3721, 0.4578, 0.7655], ["O", 0.0123, 0.7157, 0.5734], ["O", 0.8969, 0.1362, 0.742], ["Y", 0.179, 0.2995, 0.5642], ["O", 0.0889, 0.477, 0.5443], ["O", 0.7104, 0.3488, 0.7842], ["Y", 0.3922, 0.8113, 0.753], ["O", 0.8, 0.827, 0.8805], ["Y", 0.1644, 0.6937, 0.8178], ["O", 0.314, 0.1812, 0.5613], ["Y", 0.1653, 0.5369, 0.9019], ["Y", 0.9309, 0.088, 0.5159], ["Y", 0.5503, 0.2669, 0.6674], ["O", 0.3477, 0.8608, 0.9828], ["O", 0.2448, 0.4948, 0.6995], ["O", 0.7461, 0.9535, 0.6913], ["O", 0.086, 0.678, 0.9467], ["O", 0.8879, 0.944, 0.4663], ["Y", 0.2931, 0.7905, 0.5641], ["O", 0.8477, 0.0708, 0.909], ["Y", 0.7754, 0.5204, 0.5978], ["Y", 0.9333, 0.6818, 0.9058], ["O", 0.0958, 0.9524, 0.682], ["Al", 0.9079, 0.364, 0.932], ["O", 0.6343, 0.5968, 0.4698], ["O", 0.0029, 0.2732, 0.9549], ["O", 0.5174, 0.7118, 0.9671], ["O", 0.7858, 0.5192, 0.5356], ["Al", 0.6782, 0.5458, 0.6787], ["O", 0.9297, 0.8412, 0.948], ["O", 0.9122, 0.9015, 0.6317], ["O", 0.2993, 0.7068, 0.5018], ["O", 0.7939, 0.5373, 0.8452], ["O", 0.7043, 0.9239, 0.9481], ["O", 0.5214, 0.09, 0.7913], ["O", 0.7315, 0.9629, 0.7873], ["O", 0.2104, 0.1693, 0.7122], ["O", 0.4138, 0.3115, 0.7225], ["Y", 0.6003, 0.7599, 0.5955], ["O", 0.5174, 0.5161, 0.8054], ["O", 0.1377, 0.3142, 0.628], ["O", 0.9999, 0.9531, 0.5516], ["O", 0.2401, 0.3146, 0.4942], ["Y", 0.7361, 0.0131, 0.624], ["O", 0.3999, 0.9994, 0.7288], ["O", 0.7652, 0.0377, 0.555], ["Y", 0.6862, 0.5391, 0.7877], ["Y", 0.0796, 0.5122, 0.7288], ["O", 0.1776, 0.3954, 0.7728], ["O", 0.9733, 0.3574, 0.7106], ["Y", 0.1309, 0.9806, 0.8258], ["O", 0.5428, 0.5809, 0.8935], ["O", 0.0471, 0.5946, 0.8558], ["Y", 0.2517, 0.506, 0.5026], ["Y", 0.5964, 0.0106, 0.7328], ["O", 0.8373, 0.3452, 0.5873], ["O", 0.6548, 0.1768, 0.6234], ["Y", 0.9316, 0.7151, 0.6384], ["Y", 0.4635, 0.4913, 0.5925], ["O", 0.0168, 0.2269, 0.5456], ["Y", 0.7826, 0.294, 0.7292], ["O", 0.9669, 0.5277, 0.6164]]}, "structure_after_r2scan": {"lattice_angstrom": [[11.782, 0.0, 0.0], [0.0, 11.782, 0.0], [0.0, 0.0, 33.666]], "sites_fractional": [["Ga", 0.995, 0.0048, 0.4298], ["In", 0.191, 0.2179, 0.4449], ["Ga", 0.9976, 0.5224, 0.432], ["In", 0.2282, 0.7234, 0.442], ["Ga", 0.5196, 0.9915, 0.4318], ["In", 0.728, 0.2109, 0.4445], ["Ga", 0.5218, 0.5039, 0.4419], ["In", 0.7982, 0.8045, 0.4382], ["As", 0.1053, 0.3698, 0.3948], ["As", 0.3757, 0.1266, 0.4021], ["As", 0.1186, 0.8684, 0.3955], ["As", 0.3935, 0.6288, 0.3978], ["As", 0.6186, 0.3638, 0.3994], ["As", 0.8782, 0.1346, 0.3912], ["As", 0.63, 0.8676, 0.3901], ["As", 0.8841, 0.6451, 0.3902], ["Ga", 0.9989, 0.2527, 0.3485], ["In", 0.2545, 0.0022, 0.3523], ["Ga", 0.0047, 0.7536, 0.3474], ["In", 0.2524, 0.4987, 0.3537], ["Ga", 0.4941, 0.2477, 0.3533], ["In", 0.7524, 0.003, 0.3479], ["Ga", 0.5004, 0.7476, 0.35], ["In", 0.749, 0.4989, 0.3528], ["As", 0.1151, 0.125, 0.3062], ["As", 0.385, 0.375, 0.3062], ["As", 0.1151, 0.625, 0.3062], ["As", 0.385, 0.875, 0.3062], ["As", 0.6151, 0.125, 0.3062], ["As", 0.885, 0.375, 0.3062], ["As", 0.6151, 0.625, 0.3062], ["As", 0.885, 0.875, 0.3062], ["Ga", 0.0, 0.0, 0.2625], ["In", 0.25, 0.25, 0.2625], ["Ga", 0.0, 0.5, 0.2625], ["In", 0.25, 0.75, 0.2625], ["Ga", 0.5, 0.0, 0.2625], ["In", 0.75, 0.25, 0.2625], ["Ga", 0.5, 0.5, 0.2625], ["In", 0.75, 0.75, 0.2625], ["As", 0.1151, 0.375, 0.2187], ["As", 0.385, 0.125, 0.2187], ["As", 0.1151, 0.875, 0.2187], ["As", 0.385, 0.625, 0.2187], ["As", 0.6151, 0.375, 0.2187], ["As", 0.885, 0.125, 0.2187], ["As", 0.6151, 0.875, 0.2187], ["As", 0.885, 0.625, 0.2187], ["Ga", 0.0, 0.25, 0.175], ["In", 0.25, 0.0, 0.175], ["Ga", 0.0, 0.75, 0.175], ["In", 0.25, 0.5, 0.175], ["Ga", 0.5, 0.25, 0.175], ["In", 0.75, 0.0, 0.175], ["Ga", 0.5, 0.75, 0.175], ["In", 0.75, 0.5, 0.175], ["As", 0.1151, 0.125, 0.1312], ["As", 0.385, 0.375, 0.1312], ["As", 0.1151, 0.625, 0.1312], ["As", 0.385, 0.875, 0.1312], ["As", 0.6151, 0.125, 0.1312], ["As", 0.885, 0.375, 0.1312], ["As", 0.6151, 0.625, 0.1312], ["As", 0.885, 0.875, 0.1312], ["Ga", 0.9913, 0.9993, 0.0859], ["In", 0.2496, 0.2522, 0.0871], ["Ga", 0.0031, 0.501, 0.0838], ["In", 0.2404, 0.7521, 0.0875], ["Ga", 0.4978, 0.0042, 0.0904], ["In", 0.7513, 0.2535, 0.0849], ["Ga", 0.5029, 0.4996, 0.0888], ["In", 0.7564, 0.7442, 0.0848], ["As", 0.1246, 0.3748, 0.0385], ["As", 0.395, 0.1299, 0.0455], ["As", 0.1017, 0.8701, 0.0412], ["As", 0.3781, 0.6198, 0.0487], ["As", 0.6228, 0.393, 0.0418], ["As", 0.8738, 0.1135, 0.0387], ["As", 0.6048, 0.8781, 0.0476], ["As", 0.898, 0.6332, 0.0352], ["Ga", 0.0317, 0.2099, 0.004], ["In", 0.2551, 0.9964, 0.0094], ["Ga", 0.0124, 0.7642, 0.9835], ["In", 0.3058, 0.4667, 0.9987], ["Ga", 0.5128, 0.2559, 0.0015], ["In", 0.6946, 0.0179, 0.9976], ["Ga", 0.458, 0.7785, 0.0103], ["In", 0.7544, 0.5185, 0.9913], ["O", 0.0999, 0.086, 0.877], ["Al", 0.8546, 0.0147, 0.7716], ["O", 0.3184, 0.4222, 0.5554], ["Y", 0.6852, 0.1885, 0.9123], ["O", 0.045, 0.6506, 0.7647], ["O", 0.7056, 0.3939, 0.6743], ["O", 0.4727, 0.8036, 0.89], ["O", 0.966, 0.2769, 0.8095], ["O", 0.571, 0.9282, 0.6107], ["Y", 0.4192, 0.2889, 0.5237], ["O", 0.9208, 0.8935, 0.7475], ["Y", 0.4965, 0.7213, 0.501], ["O", 0.4943, 0.8821, 0.4702], ["O", 0.1848, 0.137, 0.7958], ["Y", 0.0886, 0.8038, 0.7283], ["Y", 0.2665, 0.9983, 0.6783], ["O", 0.6212, 0.5783, 0.7245], ["Y", 0.3447, 0.7318, 0.9303], ["O", 0.6241, 0.1128, 0.8594], ["Y", 0.8642, 0.804, 0.5453], ["Y", 0.1571, 0.1989, 0.9224], ["Y", 0.6893, 0.4783, 0.8956], ["O", 0.4732, 0.8154, 0.8086], ["O", 0.5253, 0.1386, 0.5422], ["O", 0.4176, 0.3476, 0.9719], ["O", 0.5788, 0.329, 0.8842], ["O", 0.7761, 0.7058, 0.5928], ["O", 0.4168, 0.903, 0.548], ["O", 0.7976, 0.2372, 0.5012], ["O", 0.2593, 0.6895, 0.874], ["O", 0.639, 0.7968, 0.5338], ["Y", 0.061, 0.2288, 0.7552], ["Y", 0.2718, 0.306, 0.6718], ["O", 0.415, 0.3891, 0.6424], ["O", 0.2882, 0.4659, 0.8587], ["O", 0.2661, 0.7919, 0.6976], ["O", 0.1942, 0.8552, 0.7805], ["O", 0.2413, 0.9401, 0.6093], ["Y", 0.3453, 0.1569, 0.7581], ["O", 0.7625, 0.3778, 0.9529], ["Al", 0.7733, 0.5745, 0.4868], ["O", 0.6072, 0.1582, 0.9726], ["O", 0.2036, 0.6275, 0.5995], ["O", 0.7844, 0.6403, 0.6747], ["Y", 0.7122, 0.759, 0.7227], ["O", 0.1517, 0.1222, 0.9829], ["O", 0.8822, 0.4796, 0.4668], ["O", 0.3077, 0.2532, 0.894], ["O", 0.0837, 0.3377, 0.8816], ["O", 0.4254, 0.4674, 0.4822], ["Y", 0.4067, 0.0532, 0.5905], ["Y", 0.6211, 0.7525, 0.9216], ["O", 0.8355, 0.3023, 0.8861], ["Y", 0.9377, 0.4297, 0.8456], ["O", 0.1267, 0.5808, 0.4559], ["O", 0.3004, 0.5363, 0.942], ["O", 0.9285, 0.1264, 0.6397], ["O", 0.7519, 0.6196, 0.9371], ["Y", 0.2215, 0.3002, 0.8364], ["Al", 0.8218, 0.9216, 0.919], ["Y", 0.936, 0.1559, 0.8603], ["Y", 0.6832, 0.2296, 0.5617], ["O", 0.4432, 0.6727, 0.5677], ["Y", 0.5879, 0.9764, 0.5207], ["O", 0.7595, 0.7011, 0.781], ["O", 0.3864, 0.2929, 0.804], ["O", 0.5469, 0.8236, 0.725], ["Y", 0.2342, 0.6403, 0.6632], ["Y", 0.5734, 0.9576, 0.8289], ["O", 0.0686, 0.1016, 0.4645], ["O", 0.9448, 0.491, 0.9157], ["O", 0.0626, 0.6623, 0.6821], ["Y", 0.0482, 0.9896, 0.6085], ["Y", 0.9111, 0.003, 0.6887], ["Y", 0.9504, 0.3136, 0.638], ["Y", 0.5638, 0.2552, 0.8197], ["Y", 0.8608, 0.8129, 0.8156], ["O", 0.6373, 0.1762, 0.7113], ["O", 0.9335, 0.0175, 0.8154], ["O", 0.8322, 0.7119, 0.489], ["O", 0.6019, 0.5719, 0.6295], ["Al", 0.0666, 0.578, 0.581], ["O", 0.5615, 0.3726, 0.5611], ["O", 0.6201, 0.0793, 0.4619], ["Y", 0.427, 0.6553, 0.841], ["Y", 0.9132, 0.3783, 0.5249], ["O", 0.0276, 0.8141, 0.8417], ["O", 0.3816, 0.1366, 0.6513], ["O", 0.3145, 0.6368, 0.7826], ["Y", 0.4121, 0.4064, 0.9045], ["Y", 0.3585, 0.4519, 0.7653], ["O", 0.0054, 0.7129, 0.5733], ["O", 0.8852, 0.1292, 0.7401], ["Y", 0.1716, 0.2976, 0.5633], ["O", 0.0822, 0.4743, 0.5429], ["O", 0.6963, 0.3448, 0.7816], ["Y", 0.3784, 0.8063, 0.7532], ["O", 0.7895, 0.8203, 0.879], ["Y", 0.1523, 0.6863, 0.8171], ["O", 0.3082, 0.1817, 0.5612], ["Y", 0.1516, 0.5271, 0.9013], ["Y", 0.9247, 0.0843, 0.5146], ["Y", 0.5394, 0.2625, 0.6652], ["O", 0.3406, 0.8579, 0.9826], ["O", 0.2339, 0.489, 0.699], ["O", 0.7332, 0.9442, 0.6894], ["O", 0.0795, 0.6764, 0.9447], ["O", 0.886, 0.9427, 0.4642], ["Y", 0.2861, 0.7887, 0.5633], ["O", 0.8361, 0.0646, 0.9066], ["Y", 0.7638, 0.5116, 0.596], ["Y", 0.9234, 0.677, 0.9044], ["O", 0.083, 0.9435, 0.6794], ["Al", 0.8989, 0.3583, 0.9313], ["O", 0.6305, 0.5955, 0.4683], ["O", 0.9936, 0.267, 0.9545], ["O", 0.5058, 0.7027, 0.9667], ["O", 0.7784, 0.5131, 0.5338], ["Al", 0.6685, 0.5402, 0.6776], ["O", 0.9205, 0.8375, 0.9462], ["O", 0.8987, 0.8944, 0.6294], ["O", 0.2931, 0.705, 0.5011], ["O", 0.7802, 0.5297, 0.8441], ["O", 0.6934, 0.9185, 0.9464], ["O", 0.5122, 0.0877, 0.7882], ["O", 0.7207, 0.9574, 0.7845], ["O", 0.1984, 0.1627, 0.7108], ["O", 0.4015, 0.3054, 0.7217], ["Y", 0.5941, 0.7541, 0.5951], ["O", 0.5044, 0.5092, 0.8052], ["O", 0.1275, 0.3075, 0.6269], ["O", 0.9905, 0.9499, 0.5507], ["O", 0.2372, 0.313, 0.4931], ["Y", 0.727, 0.0098, 0.6219], ["O", 0.3869, 0.9937, 0.7277], ["O", 0.7565, 0.0339, 0.5536], ["Y", 0.672, 0.5336, 0.7865], ["Y", 0.0685, 0.5048, 0.7276], ["O", 0.1649, 0.3874, 0.7718], ["O", 0.962, 0.351, 0.7088], ["Y", 0.1183, 0.9729, 0.825], ["O", 0.5303, 0.5722, 0.8928], ["O", 0.0354, 0.5857, 0.8545], ["Y", 0.2462, 0.5044, 0.5019], ["Y", 0.5827, 0.0062, 0.7295], ["O", 0.8296, 0.3382, 0.5857], ["O", 0.6415, 0.1712, 0.6209], ["Y", 0.9206, 0.7071, 0.6375], ["Y", 0.4529, 0.4891, 0.5923], ["O", 0.0113, 0.2241, 0.5435], ["Y", 0.7716, 0.2882, 0.7273], ["O", 0.9566, 0.5226, 0.6143]]}, "definitions": "The barrier for holes is the channel's valence edge less the insulator's, and that for electrons is the insulator's conduction edge less the channel's. By our own rule, the glass's valence edge passes over one filled level for every 20 anions, which in oxides usually puts it 0.2 to 0.7 eV under the highest, and with nitrogen can put it further. Its conduction edge passes over up to as many empty levels that are spread over fewer than ten atoms.", "run_times": ["r²SCAN and HSE06 on the channel's crystal in our DFT code (8 atoms): 279 s on 16 vCPUs (AMD EPYC).", "melt, quench and vibrations of the glass with PET-MAD, 6 runs (100 atoms): 1,407 to 1,757 s each on 4 vCPUs (AMD EPYC).", "r²SCAN relaxation of the glass in our DFT code, 6 runs (100 atoms): 154 to 314 s each on 16 vCPUs (AMD EPYC).", "levels of the glass in our DFT code, once with HSE06 and twice with dielectric-dependent PBE0, 6 runs (100 atoms): 286 to 358 s each on 16 vCPUs (AMD EPYC, Intel Xeon).", "melt and quench of the insulator on the channel with PET-MAD, 10 runs (240 atoms): 413 to 1,044 s each on 16 vCPUs (Intel Xeon).", "r²SCAN relaxation of the stack in our DFT code, 10 runs (240 atoms): 258 to 469 s each on 16 vCPUs (AMD EPYC, Intel Xeon)."]}